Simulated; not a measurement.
{"formula": "GdCuOS", "space_group": "P4/nmm", "property": "orbital make-up of the electronic states", "method": {"name": "r²SCAN, with Löwdin's projections of the states", "program": "our DFT code", "known_error": "In our tests on 61 crystals, our DFT code and VASP agreed within 0.05 eV on a centre and 1 point on a share nine times in ten, but another choice of orbitals often changes a share by 10 to 60% of itself, and typically moves a centre by 0.1 eV, or by 0.3 for an early metal's d and 0.7 for a metal's p."}, "notes": ["Our DFT code projects the states on free atoms' orbitals, made orthogonal by Löwdin's method, and our own script averages over energy, so counts and shares are approximate.", "A shell's centre is the mean energy of the middle 80% of its filled states, over all its element's atoms, and its marks are the means around their 10% and 90% points. Its count includes its share of the bonds, so a formally empty shell has one too.", "What a shell has below the lowest energy that is counted, as in the 2s bands of N, O and F, is left out, so its count can be short.", "r²SCAN puts Gd's filled 4f states about 3 eV too high, and its empty ones too low.", "Energies are from the valence-band top, and states are counted down to −12 eV. A shell may have gaps between its marks, so its centre is a mean and needn't be a level. Weight in a distant band can pull a mark far out, and the centre too.", "The shares of the highest filled and the lowest empty state are means over any states that are degenerate with them. Those within 0.3 eV can differ, since a flatter band nearby can outweigh that state.", "The d shell of Gd is wide enough to take in part of the neighbours' states, so its weight in the filled states can be too high.", "These states are calculated without spin–orbit coupling, which would split Gd 4f.", "The remaining notes are on the crystal's structure and ground state.", "The gap in r²SCAN is typically 20 to 30% too narrow, by our tests.", "r²SCAN can choose the wrong magnetic order, or give one to a crystal that really has none."], "caution": "Some of these results are doubtful; see the notes after them.", "structure": {"origin_choice": 2, "cell": {"a": 3.843, "c": 8.378}, "sites": [["Gd", "2c", 0.25, 0.25, 0.3589], ["Cu", "2a", 0.75, 0.25, 0], ["O", "2b", 0.75, 0.25, 0.5], ["S", "2c", 0.25, 0.25, 0.8294]], "relaxed_in": "r²SCAN", "starting_structure": "a calculated one from the Open Quantum Materials Database"}, "values": {"filled_shells": {"Gd 5d": {"electrons_per_atom": 1.3, "centre_eV": -4.19, "lower_mark_eV": -5.6, "upper_mark_eV": -1.9}, "Gd 4f": {"electrons_per_atom": 7.1, "centre_eV": -4.35, "lower_mark_eV": -4.7, "upper_mark_eV": -3.7}, "Cu 3d": {"electrons_per_atom": 9.8, "centre_eV": -2.11, "lower_mark_eV": -4.0, "upper_mark_eV": -0.8}, "O 2p": {"electrons_per_atom": 4.8, "centre_eV": -3.76, "lower_mark_eV": -5.1, "upper_mark_eV": -2.4}, "S 3p": {"electrons_per_atom": 4.9, "centre_eV": -3.9, "lower_mark_eV": -5.9, "upper_mark_eV": -0.7}}, "shares_within_0.3_eV_of_the_valence_band_top_percent": {"Cu 3d": 47, "S 3p": 46, "Gd 5d": 3, "O 2p": 2, "Gd 4f": 1, "the rest": 2}, "shares_within_0.3_eV_of_the_conduction_band_bottom_percent": {"Gd 4f": 16, "Gd 5d": 13, "S 3p": 12, "Cu 3d": 1, "O 2p": 1, "the rest": 57}, "shares_of_the_highest_filled_state_percent": {"S 3p": 50, "Cu 3d": 44, "O 2p": 4, "Gd 5d": 1, "the rest": 1}, "shares_of_the_lowest_empty_state_percent": {"S 3p": 13, "Gd 5d": 9, "Gd 4f": 1, "Cu 3d": 1, "the rest": 76}}, "ground_state": {"method": "r²SCAN", "program": "our DFT code", "energy_above_hull_meV_per_atom": 17, "magnetic_order": "antiferromagnetic"}, "notes_on_the_results": {"notes": ["The rest of the states lies in shells that aren't named, such as most elements' outer s, or in no orbital, as between the atoms. At the conduction-band bottom it is so large that the named shells are a poor description. Most metals' empty p shells aren't projected on, so their neighbours' counts and shares take in part of that weight."]}, "run_times": {"this_property": ["Our DFT code, r²SCAN single point with density of states (8 atoms, 147 k-points, 1,575-point k-mesh for the density of states, spin-polarised): 28 s on 16 vCPUs (AMD EPYC)."]}}